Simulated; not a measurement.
{"formula": "MnNi3Al4", "space_group": "Pmmm", "property": "orbital make-up of the electronic states", "method": {"name": "r²SCAN, with Löwdin's projections of the states", "program": "our DFT code", "known_error": "In our tests on 61 crystals, our DFT code and VASP agreed within 0.05 eV on a centre and 1 point on a share nine times in ten, but another choice of orbitals often changes a share by 10 to 60% of itself, and typically moves a centre by 0.1 eV, or by 0.3 for an early metal's d and 0.7 for a metal's p."}, "notes": ["Our DFT code projects the states on free atoms' orbitals, made orthogonal by Löwdin's method, and our own script averages over energy, so counts and shares are approximate.", "A shell's centre is the mean energy of the middle 80% of its filled states, over all its element's atoms, and its marks are the means around their 10% and 90% points. Its count includes its share of the bonds, so a formally empty shell has one too.", "Energies are from the Fermi level, and states are counted down to −12 eV, or −17 for Al 3p. A shell may have gaps between its marks, so its centre is a mean and needn't be a level. Weight in a distant band can pull a mark far out, and the centre too.", "Densities of states are of both spins, and are converged to about 5%, except beside narrow peaks and in dips. Those at the Fermi level are averaged over about 0.1 eV, so beside a steep edge they take in its tail.", "The rest of the states lies in shells that aren't named, such as most elements' outer s, or in no orbital, as between the atoms. Most metals' empty p shells aren't projected on, so their neighbours' counts and shares take in part of that weight.", "The remaining notes are on the crystal's structure and ground state.", "A non-collinear magnetic order, of which none was calculated, may be lower.", "r²SCAN can give a metal moments that are too large, or that the real one lacks, and can choose the wrong order."], "caution": "The crystal's structure or ground state is in some doubt; see the notes after the results.", "structure": {"cell": {"a": 2.839, "b": 4.139, "c": 8.279}, "sites": [["Mn", "1a", 0, 0, 0], ["Ni", "1c", 0, 0, 0.5], ["Ni", "2r", 0, 0.5, 0.2489], ["Al", "1f", 0.5, 0.5, 0], ["Al", "1h", 0.5, 0.5, 0.5], ["Al", "2s", 0.5, 0, 0.2589]], "relaxed_in": "r²SCAN", "starting_structure": "a calculated one from the Alexandria database"}, "values": {"filled_shells": {"Mn 3d": {"electrons_per_atom": 5.9, "centre_eV": -2.54, "lower_mark_eV": -4.6, "upper_mark_eV": -0.6}, "Ni 3d": {"electrons_per_atom": 9.0, "centre_eV": -2.37, "lower_mark_eV": -4.0, "upper_mark_eV": -1.1}, "Al 3p": {"electrons_per_atom": 2.4, "centre_eV": -4.42, "lower_mark_eV": -8.3, "upper_mark_eV": -1.2}}, "states_at_the_fermi_level_per_eV_per_atom": 0.41, "mean_states_per_eV_per_atom_in_ranges_from_the_fermi_level": {"−1.5 to 0 eV": 0.54, "−0.3 to 0 eV": 0.49, "0 to 0.3 eV": 0.41, "0 to 1.5 eV": 0.4}, "shares_at_the_fermi_level_percent": {"Ni 3d": 39, "Al 3p": 26, "Mn 3d": 24, "the rest": 11}, "states_at_the_fermi_level_per_eV_per_atom_of_its_element": {"Mn 3d": 0.79, "Ni 3d": 0.43, "Al 3p": 0.21}}, "ground_state": {"method": "r²SCAN", "program": "our DFT code", "energy_above_hull_meV_per_atom": 46, "magnetic_order": "antiferromagnetic"}, "notes_on_the_results": {"notes": ["Within 1.5 eV of the Fermi level the density of states, per eV and atom and averaged over about 0.1 eV, is highest (0.82) at −0.55 eV. It stays above half of that from −1.03 to +0.03 eV. Within 1.5 eV of the Fermi level it is lowest (0.28) at the upper end of that range.", "The remaining notes are on the crystal's structure and ground state.", "Another structure of this formula, one built by analogy with a form of MnFe₃Al₄, in space group P4/mmm, lies 39 meV per atom below the crystal.", "In its magnetic order, a distortion shifts atoms by up to 0.05 Å, which is averaged out in the structure that is given."]}, "run_times": {"this_property": ["Our DFT code, r²SCAN single point with density of states (32 atoms, 135 k-points, 768-point k-mesh for the density of states, spin-polarised): 3.4 min on 16 vCPUs (Intel Xeon)."]}}